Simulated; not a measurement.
{"material": "amorphous Ta₅₆Ti₃₇Nb₇ oxide", "family": "amorphous high-κ oxides", "design": {"base": "Ta", "second": "Nb", "second_percent": 7, "third": "Ti", "third_percent": 37, "fourth": null, "fourth_percent": 0, "nitrogen": 0}, "nominal_atomic_percent": {"Nb": 2.11, "O": 69.83, "Ta": 16.89, "Ti": 11.16}, "method": "One cell of this glass, which learned potentials quenched from the melt and DFT then relaxed. One cell's values scatter about the glass's. Springs kept the hot anions from pairing. So fast a quench leaves more disorder than a real glass has, and the composition may really crystallise or unmix. VASP then calculated the cells in r²SCAN+rVV10 at one k-point, without spin. A cell counts as relaxed if no force is over 0.15 eV/Å. A learned potential proposes how the ions follow a strain or a field, and directions in which it slides are pinned. That can leave one cell's modulus a fifth too high. The moduli are Voigt's averages, an upper bound. Neighbours are counted within 1.32 times the cation's usual distance to its three nearest anions, and their means are over the cations. The mean bond length averages each kind of bond's median. The formation energy is from the elements' crystals and molecules, whose runs had their own cutoff and k-meshes, with no correction. The electrons' responses are plain r²SCAN's. The spectrum is of independent electrons on a finer mesh, with the empty bands raised by HSE06's shift. Tauc's line is fitted where α is 30,000 to 200,000 per cm, and no gap is given where it ends well below the cells' lowest transitions. The index is at 633 nm, from ε∞ in a finite field, with that spectrum's dispersion.", "check_against_measurements": {"summary": "Against measurements on dense films and bulk glasses of oxides and oxynitrides, this method's mean error, and its root-mean-square error in a change, were: density 1% low and 5% (45 cases); Young's modulus 18% low and 21% (29 cases); index 1% high and 3% (34 cases); dielectric constant κ 3% low and 37% (76 cases); Tauc gap 13% low and 23% (31 cases, and 1 with no value). Over amorphous materials of all sorts, they were 1% high and 2% for 50 bond lengths, and 1% high and 13% for 53 coordination numbers. No formation energy or thermal conductivity was compared.", "properties": {"density": {"bar": "met", "least_change_taken_as_resolved": "12%"}, "Young's modulus": {"bar": "missed, with an error in a change of 21% (23% among films), against a bar of 11% and 64% for predicting no change", "least_change_taken_as_resolved": "26%"}, "refractive index": {"bar": "missed, with an error in a change of 4.1% among films, against a bar of 3.5% and 19% for predicting no change", "least_change_taken_as_resolved": "7%"}, "dielectric constant κ": {"bar": "missed, with an error in a change of 37% (45% among films), against a bar of 15% and 90% for predicting no change", "least_change_taken_as_resolved": "57%"}, "Tauc gap": {"bar": "missed, with an error in a change of 23%, against a bar of 9% and 39% for predicting no change", "least_change_taken_as_resolved": "26%"}, "mean bond length": {"bar": "missed, with an error in a change of 2.7% among films, against a bar of 2% and 22% for predicting no change", "least_change_taken_as_resolved": "4%"}, "mean coordination number": {"bar": "missed, with an error in a change of 13% (15% among films), against a bar of 10% and 69% for predicting no change", "least_change_taken_as_resolved": "17%"}}}, "atoms_in_the_cell": {"Nb": 2, "O": 67, "Ta": 16, "Ti": 11}, "density_g_per_cm3": 6.227, "youngs_modulus_gpa": 94.601, "mean_coordination": 5.586, "mean_bond_length_angstrom": 1.957, "formation_energy_ev_per_atom": -3.083, "bulk_modulus_gpa": 83.142, "shear_modulus_gpa": 36.097, "failures": [], "structure_from_the_learned_potential": {"cubic_cell_side_angstrom": 10.796, "positions_angstrom": {"Nb": [[4.035, 5.386, 3.767], [5.328, 2.238, 9.741]], "O": [[8.821, 1.612, 5.537], [7.053, 6.26, 10.099], [9.05, 6.737, 0.651], [7.371, 1.503, 10.341], [9.403, 4.381, 5.566], [5.786, 8.557, 6.43], [0.708, 9.671, 5.513], [10.308, 8.488, 2.668], [5.695, 5.485, 4.66], [10.578, 5.019, 1.599], [0.917, 5.966, 6.81], [9.615, 2.668, 2.893], [4.985, 3.229, 0.72], [0.855, 3.395, 6.146], [1.894, 1.486, 4.527], [2.615, 5.663, 5.011], [2.358, 7.37, 8.855], [0.909, 9.789, 8.515], [6.646, 1.066, 2.576], [6.85, 5.659, 7.088], [10.537, 6.441, 4.264], [9.658, 4.76, 9.594], [10.118, 0.24, 3.795], [4.048, 5.339, 7.535], [2.116, 2.858, 1.474], [1.276, 7.198, 0.524], [2.515, 0.792, 7.514], [10.289, 2.558, 0.356], [7.224, 3.472, 3.783], [0.313, 2.672, 8.47], [9.002, 0.385, 1.501], [1.193, 3.89, 3.585], [4.004, 3.497, 4.095], [3.147, 8.025, 6.204], [4.506, 9.802, 2.079], [5.082, 7.514, 8.721], [4.19, 5.684, 10.297], [8.27, 5.676, 3.12], [1.951, 0.763, 10.337], [5.279, 8.107, 0.499], [7.907, 9.174, 10.176], [8.035, 10.372, 6.718], [5.93, 0.957, 5.195], [3.82, 1.234, 2.558], [8.301, 7.781, 7.924], [1.61, 4.688, 10.314], [7.53, 8.022, 2.379], [3.62, 2.953, 9.474], [7.909, 6.877, 5.234], [4.26, 7.506, 3.662], [5.792, 6.118, 2.044], [3.334, 5.154, 2.044], [9.858, 0.702, 9.308], [5.956, 9.37, 3.959], [7.678, 3.895, 1.127], [8.606, 2.593, 7.873], [4.649, 0.663, 10.662], [3.65, 10.32, 4.986], [2.882, 9.144, 10.723], [10.567, 9.628, 0.229], [1.58, 10.678, 2.06], [6.155, 3.898, 9.147], [5.92, 1.357, 8.082], [6.753, 3.353, 6.214], [0.101, 0.909, 6.639], [10.405, 7.356, 9.426], [8.954, 8.942, 4.935]], "Ta": [[7.493, 5.71, 1.314], [7.041, 1.536, 6.557], [2.64, 6.531, 7.179], [9.063, 7.398, 3.655], [7.431, 4.82, 5.21], [0.614, 4.926, 5.126], [8.58, 0.131, 10.479], [3.228, 0.048, 0.913], [0.149, 5.776, 10.71], [5.629, 8.149, 2.344], [1.992, 0.171, 5.821], [7.633, 8.492, 6.393], [10.581, 10.231, 2.164], [3.356, 4.093, 0.325], [5.748, 5.616, 8.526], [1.018, 8.641, 9.984]], "Ti": [[4.484, 8.721, 5.144], [9.62, 2.949, 9.465], [8.469, 7.502, 9.775], [5.321, 0.365, 3.469], [0.17, 3.303, 1.868], [7.862, 2.533, 2.46], [1.101, 0.871, 8.762], [4.022, 7.537, 10.115], [9.758, 10.656, 5.507], [2.694, 2.575, 3.306], [10.039, 2.63, 6.638]]}}, "structure_relaxed_by_dft": {"cubic_cell_side_angstrom": 10.766, "positions_angstrom": {"Nb": [[4.045, 5.368, 3.736], [5.352, 2.191, 9.729]], "O": [[8.803, 1.612, 5.516], [7.015, 6.228, 10.071], [9.0, 6.707, 0.669], [7.334, 1.486, 10.333], [9.394, 4.366, 5.557], [5.75, 8.505, 6.425], [0.684, 9.626, 5.531], [10.251, 8.464, 2.623], [5.704, 5.472, 4.634], [10.546, 5.025, 1.65], [0.893, 5.916, 6.821], [9.654, 2.648, 2.892], [4.985, 3.192, 0.719], [0.874, 3.349, 6.069], [1.888, 1.465, 4.494], [2.614, 5.672, 5.029], [2.32, 7.348, 8.83], [0.929, 9.791, 8.46], [6.652, 1.042, 2.55], [6.856, 5.625, 7.063], [10.515, 6.411, 4.229], [9.623, 4.821, 9.55], [10.085, 0.233, 3.802], [4.052, 5.33, 7.498], [2.117, 2.784, 1.446], [1.279, 7.212, 0.54], [2.534, 0.83, 7.483], [10.218, 2.582, 0.334], [7.261, 3.412, 3.778], [0.344, 2.737, 8.422], [8.975, 0.431, 1.509], [1.241, 3.9, 3.553], [4.005, 3.493, 4.156], [3.084, 8.067, 6.224], [4.471, 9.77, 2.088], [5.062, 7.497, 8.708], [4.152, 5.649, 10.265], [8.21, 5.634, 3.121], [1.938, 0.763, 10.305], [5.253, 8.053, 0.511], [7.898, 9.164, 10.147], [8.019, 10.335, 6.709], [5.934, 0.94, 5.172], [3.847, 1.256, 2.547], [8.257, 7.739, 7.903], [1.565, 4.667, 10.328], [7.478, 7.955, 2.358], [3.603, 2.914, 9.444], [7.901, 6.842, 5.216], [4.198, 7.487, 3.679], [5.714, 6.073, 2.092], [3.316, 5.057, 2.054], [9.852, 0.745, 9.246], [5.938, 9.323, 3.962], [7.659, 3.876, 1.133], [8.583, 2.607, 7.844], [4.636, 0.627, 10.615], [3.647, 10.316, 4.947], [2.875, 9.132, 10.69], [10.525, 9.658, 0.213], [1.581, 10.645, 2.077], [6.119, 3.873, 9.116], [5.924, 1.323, 8.072], [6.712, 3.337, 6.192], [0.119, 0.923, 6.621], [10.365, 7.385, 9.436], [8.902, 8.916, 4.892]], "Ta": [[7.421, 5.687, 1.305], [7.043, 1.536, 6.545], [2.626, 6.508, 7.139], [9.027, 7.364, 3.622], [7.425, 4.799, 5.179], [0.644, 4.931, 5.105], [8.599, 0.146, 10.443], [3.218, 0.072, 0.94], [0.135, 5.803, 10.737], [5.576, 8.11, 2.358], [1.984, 0.162, 5.814], [7.598, 8.455, 6.363], [10.543, 10.218, 2.16], [3.335, 4.026, 0.283], [5.74, 5.593, 8.499], [1.036, 8.667, 9.94]], "Ti": [[4.44, 8.702, 5.15], [9.61, 3.018, 9.403], [8.446, 7.487, 9.742], [5.328, 0.363, 3.469], [0.198, 3.297, 1.836], [7.891, 2.484, 2.442], [1.111, 0.922, 8.718], [3.991, 7.511, 10.089], [9.732, 10.613, 5.507], [2.708, 2.589, 3.317], [10.022, 2.654, 6.591]]}}, "run_times": ["melt and quench on the learned potential PET-MAD-S 1.6 (with VASP's single points, to correct its pressure), 6 runs (96 to 103 atoms): 3,369 to 5,015 s each on 4 vCPUs (Intel Xeon).", "r²SCAN+rVV10 relaxation in VASP, 6 runs (96 to 103 atoms): 399 to 3,078 s each on 16 vCPUs (AMD EPYC, Intel Xeon).", "r²SCAN response to a field in VASP, 4 runs (96 to 103 atoms): 2,016 to 3,392 s each on 16 vCPUs (AMD EPYC).", "r²SCAN+rVV10 force constants in VASP, 4 runs (96 to 103 atoms): 586 to 1,023 s each on 16 vCPUs (AMD EPYC, Intel Xeon).", "r²SCAN+rVV10 elastic constants in VASP, 6 runs (96 to 103 atoms): 997 to 1,736 s each on 16 vCPUs (AMD EPYC).", "HSE06 levels in VASP, 4 runs (96 to 103 atoms): 179 to 369 s each on 16 vCPUs (AMD EPYC, Intel Xeon).", "r²SCAN optical spectrum in VASP, 4 runs (96 to 103 atoms): 664 to 1,033 s each on 16 vCPUs (AMD EPYC, Intel Xeon).", "r²SCAN response to a field in VASP (again, by damped steps, as the Born charges had missed their sum rule) (103 atoms): 5,090 s on 16 vCPUs (AMD EPYC)."]}